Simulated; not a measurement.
{"formula": "NaSr3TaO6", "space_group": "R-3c", "property": "surface energy and band edges", "of": {"face": "(1 0 -1 1)", "terminations": ["O, with NaSr at 0.19 Å beneath it as cut", "Sr, with O at 0.19 Å beneath it as cut"]}, "method": {"name": "r²SCAN on a slab", "program": "dft"}, "notes": ["The cut breaks 21.4 Sr–O (2.52 to 2.90 Å), 4.3 Na–O (2.39 Å) and 2.1 Ta–O (2.00 Å) bonds per nm², for the two new faces together.", "The slab's two sides differ, so its energy and stress are their means, and any pair of numbers is in the order of the terminations.", "The slab is bare and stoichiometric. A learned potential (PET-OMat) chose its cut.", "The values leave out spin–orbit coupling.", "The remaining notes are on the crystal's structure and ground state.", "In a wide-gap oxide of Ti, V, Nb, Ta, Mo or W, the gap in r²SCAN is typically 0 to 15% below the measured edge of absorption, by our tests."], "caution": "Some of these results are doubtful; see the notes after them.", "structure": {"cell": {"a": 9.789, "c": 11.582}, "sites": [["Na", "6a", 0, 0, 0.25], ["Sr", "18e", 0.3509, 0, 0.25], ["Ta", "6b", 0, 0, 0], ["O", "36f", 0.0257, 0.1789, 0.4006]], "relaxed_in": "r²SCAN", "starting_structure": "a calculated one from the Materials Project", "slab": {"atoms": 66, "thickness_A": 20.5, "surface_cell": {"a": 6.84, "b": 6.84, "gamma": 91.3}}}, "values": {"mean_surface_energy_J_per_m2": null, "ionisation_energy_eV": null, "electron_affinity_eV": null}, "ground_state": {"method": "r²SCAN", "program": "dft", "energy_above_hull_meV_per_atom": 0, "magnetic_order": "none"}, "notes_on_the_results": {"notes": ["As cut, the slab has an electric field inside, from a polar cut or from charge that passes between its sides, and it wasn't relaxed. Another termination of this face needn't have one. Such a field tilts a slab's levels, and makes its energy depend on its thickness. So its figures are unreliable, and none is given as a value."], "on_the_method": {"known_error": "None applies, since it gives no value."}}, "run_times": {"this_property": ["The learned potential PET-OMat, first guess at the structure, which DFT may not use (22 atoms): 7 s on 4 vCPUs (AMD EPYC).", "The learned potential PET-OMat, screening and relaxations of candidate slabs, 3 runs (at most 128 atoms): from 86 s (1 face) to 6.4 min (12 faces) on 16 vCPUs (AMD EPYC), summing to 10 min.", "r²SCAN relaxation in a fixed cell, 5 runs (cell with vacuum): from 25 s (66 atoms, 6 k-points, 6 steps) to 76 s (88 atoms, 4 k-points, 11 steps) on 16 vCPUs, summing to 4.1 min.", "r²SCAN single point, 11 runs: from 13 s (44 atoms, 36 k-points) to 3.5 min (66 atoms, 64 k-points, cell with vacuum) on 16 vCPUs (AMD EPYC), summing to 8.7 min.", "r²SCAN single point, 3 runs (22 atoms): from 16 s (36 k-points) to 20 s (45 k-points) on 4 vCPUs (AMD EPYC), summing to 54 s.", "r²SCAN single point with band energies, 2 runs (110 atoms, 9 k-points, bands at 17 k-points, cell with vacuum): 98 s to 2.1 min each on 16 vCPUs (AMD EPYC).", "r²SCAN single point with band energies (22 atoms, 3×3×3 k-mesh, bands at 1 k-point): 10 s on 4 vCPUs (AMD EPYC).", "HSE06 single point with band energies (22 atoms, 3×3×3 k-mesh, bands at 2 k-points): 29 s on 16 vCPUs (AMD EPYC).", "HSE06 single point, 2 runs (66 atoms, 4 k-points, cell with vacuum): 76 s to 1.7 min each on 16 vCPUs (AMD EPYC).", "Together these used 8.2 vCPU-hours.", "These runs were for 4 cuts of its faces together."]}}